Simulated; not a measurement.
{"formula": "NiP", "space_group": "Pbca", "property": "Bader charges", "method": {"name": "r²SCAN, with Bader's analysis of the density", "program": "our DFT code", "known_error": "In our tests on over 100 crystals, our DFT code's and VASP's mean charges of an element differed by 0.01 e in the median, and by about 0.3 e at most, in perchlorates, where our DFT code's match a calculation with all the electrons."}, "notes": ["A Bader charge is not an oxidation state: in a salt it's usually smaller, and in an alloy it also counts how the atoms share the space.", "Our own script averages the atoms' charges, and gives any maximum of the density on a bond between two like atoms of a non-metal or metalloid to those atoms.", "Electrons between the atoms, as in an electride, count as an atom's unless the density has a maximum there."], "values": {"mean_charges_e": {"Ni": 0.23, "P": -0.23}, "mean_basin_volumes_Å3": {"Ni": 10.3, "P": 14.7}}, "structure": {"cell": {"a": 4.851, "b": 6.873, "c": 5.997}, "sites": [["Ni", "8c", 0.0151, 0.1021, 0.1935], ["P", "8c", 0.1743, 0.1124, 0.5567]], "relaxed_in": "r²SCAN", "starting_structure": "a measured one from the Crystallography Open Database"}, "ground_state": {"method": "r²SCAN", "program": "our DFT code", "energy_above_hull_meV_per_atom": 17, "magnetic_order": "none"}, "run_times": {"this_property": ["Our DFT code, r²SCAN single point with Bader charges (16 atoms, 420 k-points): 19 s on 16 vCPUs (AMD EPYC)."]}}